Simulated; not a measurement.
{"formula": "CaGe4O9", "space_group": "C2", "property": "orbital make-up of the electronic states", "method": {"name": "r²SCAN, with Löwdin's projections of the states", "program": "our DFT code", "known_error": "In our tests on 61 crystals, our DFT code and VASP agreed within 0.05 eV on a centre and 1 point on a share nine times in ten, but another choice of orbitals often changes a share by 10 to 60% of itself, and typically moves a centre by 0.1 eV, or by 0.3 for an early metal's d and 0.7 for a metal's p."}, "notes": ["Our DFT code projects the states on free atoms' orbitals, made orthogonal by Löwdin's method, and our own script averages over energy, so counts and shares are approximate.", "A shell's centre is the mean energy of the middle 80% of its filled states, over all its element's atoms, and its marks are the means around their 10% and 90% points. Its count includes its share of the bonds, so a formally empty shell has one too.", "What a shell has below the lowest energy that is counted, as in the 2s bands of N, O and F, is left out, so its count can be short.", "Energies are from the valence-band top, and states are counted down to −12 eV, or −17 for Ge 4s. A shell may have gaps between its marks, so its centre is a mean and needn't be a level. Weight in a distant band can pull a mark far out, and the centre too.", "The shares of the highest filled and the lowest empty state are means over any states that are degenerate with them. Those within 0.3 eV can differ, since a flatter band nearby can outweigh that state.", "The empty d shell of Ca is projected on for the shares, and not for the counts.", "The d shell of Ca is wide enough to take in part of the neighbours' states, so its weight in the filled states can be too high.", "The remaining notes are on the crystal's structure and ground state.", "The gap in r²SCAN is typically 20 to 30% too narrow, by our tests."], "caution": "Some of these results are doubtful; see the notes after them.", "values": {"filled_shells": {"Ge 4s": {"electrons_per_atom": 0.6, "centre_eV": -7.28, "lower_mark_eV": -8.7, "upper_mark_eV": -4.3}, "Ge 4p": {"electrons_per_atom": 1.0, "centre_eV": -4.08, "lower_mark_eV": -6.5, "upper_mark_eV": -2.2}, "O 2p": {"electrons_per_atom": 5.0, "centre_eV": -2.25, "lower_mark_eV": -5.9, "upper_mark_eV": -0.3}}, "shares_within_0.3_eV_of_the_valence_band_top_percent": {"O 2p": 98, "Ge 4p": 1, "the rest": 1}, "shares_within_0.3_eV_of_the_conduction_band_bottom_percent": {"Ge 4s": 37, "O 2p": 13, "Ge 4p": 2, "Ca 3d": 1, "the rest": 48}, "shares_of_the_highest_filled_state_percent": {"O 2p": 98, "Ge 4p": 1, "the rest": 1}, "shares_of_the_lowest_empty_state_percent": {"Ge 4s": 37, "O 2p": 10, "Ca 3d": 1, "Ge 4p": 1, "the rest": 51}}, "structure": {"cell": {"a": 7.208, "b": 11.119, "c": 4.715, "beta": 116.13}, "sites": [["Ca", "2a", 0, 0, 0], ["Ge", "2a", 0, 0.6865, 0], ["Ge", "2b", 0, 0.5105, 0.5], ["Ge", "4c", 0.2249, 0.286, 0.3173], ["O", "2a", 0, 0.2295, 0], ["O", "4c", 0.1051, 0.8168, 0.8467], ["O", "4c", 0.1441, 0.5718, 0.8755], ["O", "4c", 0.2017, 0.4211, 0.4918], ["O", "4c", 0.2218, 0.6731, 0.4023]], "relaxed_in": "r²SCAN", "starting_structure": "a calculated one from the Open Quantum Materials Database"}, "ground_state": {"method": "r²SCAN", "program": "our DFT code", "energy_above_hull_meV_per_atom": 27, "magnetic_order": "none"}, "notes_on_the_results": {"notes": ["The rest of the states lies in shells that aren't named, such as most elements' outer s, or in no orbital, as between the atoms. At the conduction-band bottom it is so large that the named shells are a poor description. Most metals' empty p shells aren't projected on, so their neighbours' counts and shares take in part of that weight."]}, "run_times": {"this_property": ["Our DFT code, r²SCAN single point with density of states, 2 runs (14 atoms, 150 k-points, 1,300-point k-mesh for the density of states): 37 to 48 s each on 16 vCPUs (AMD EPYC).", "Of these, the runs added for the analysis of the shells (methods run: r²SCAN) used 9.9 vCPU-minutes.", "Of these, the runs added for the analysis of the band edges (methods run: r²SCAN) used 13 vCPU-minutes.", "A calculation may also rest on runs that weren't added for it."]}}